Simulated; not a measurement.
{"material": "amorphous SiO₂/largely crystalline HfO₂ with an oxide layer of 75% Dy and 25% Ba", "family": "dipole layers between amorphous silica and largely crystalline hafnia", "design": {"dopant": "Dy", "codopant": "Ba", "share": 25}, "added_cations_1e14_per_cm2": {"Ba": 1.81, "Dy": 5.44}, "method": "Learned potentials made this structure. NEP89 quenched the two films, and PET-MAD relaxed them, and then, with every mass set to 25 u, melted the middle of the stack at 5000 K, held it at 3200 K for 4.5 ps, cooled it to 1400 K in 9 ps and then to 100 K, and relaxed it. r²SCAN in our DFT code at 500 eV (PAW, Γ point, dipole correction) then relaxed it for up to 12 steps, towards 0.12 eV/Å. Atoms tagged 0 stayed where the potentials put them, and those tagged 2 moved as one body. The undoped stacks' and crystalline oxides' values were calculated beforehand in our DFT code, with the same PAW files. A threshold shift is the vacuum step of a blank, which is the same stack with a layer of HfO₂, less this stack's. The learned potential is poor for open 4f shells, so it melted Y in place of Dy, and only the DFT relaxation tells the two apart. There Dy is trivalent, with its 4f electrons held in the core, so their levels are left out of the gap.", "check_against_measurements": "This method missed its check: for six elements, differences between mean shifts were 0.32 V off, where 0.25 was allowed and predicting no change gives 0.44. That supports a large change's direction, and not its size. The other quantities are unchecked. No measured shift was compared for Ba. Measured with Dy alone, in other stacks: about −0.25 V from a 1 nm cap, of which an unknown share reached the interface (Van Elshocht et al., Journal of Vacuum Science and Technology B 27, 209, 2009).", "limits": "There is no silicon channel, gate metal or fixed charge, and the layer was put at the interface by hand. The potentials have no explicit long-range electrostatics. PET-MAD's energies favour large dipoles more than r²SCAN's do, so it probably exaggerates differences between layers. The slab's free faces can set its gap. The melt's height is fixed by an assumed volume for each oxide, which the added thickness mostly repeats.", "note": "This is one small glass. Its step scatters from glass to glass by 0.6 to 1.2 V, depending on the layer, so only the mean of many is a prediction. A state's shares are as our DFT code divides it among the atoms, and another division would give other shares.", "caution": "Some of these results are doubtful; see the notes after them.", "zero_of_the_shifts": "The blank only adds HfO₂ to HfO₂, which should shift nothing, yet its vacuum step lies 0.26 ± 0.05 V from that of the stack with no layer, for an unknown cause. So the zero of these shifts is unsure by about that much, and those from the blank were mostly more negative than the measured ones.", "threshold_shift_of_all_cells_V": {"mean": -0.667, "standard_error": 0.075, "cells": 128, "mean_from_the_stack_with_no_layer": -0.402}, "r2SCAN": {"vacuum_step_hafnia_less_silica_eV": -1.246, "slab_gap_eV": 4.3, "highest_filled_state_shares": {"O": 0.95, "Si": 0.02, "Hf": 0.0, "Dy": 0.01, "Ba": 0.02}, "lowest_empty_state_shares": {"O": 0.4, "Si": 0.0, "Hf": 0.6, "Dy": 0.0, "Ba": 0.0}, "threshold_shift_V": -0.02, "largest_force_left_eV_per_angstrom": 0.104, "dopants": {"Ba": {"effective_coordination_number": 5.47, "oxygen_bond_angstrom": 2.729, "share_of_its_oxygens_on_Si": 0.58, "share_of_its_oxygens_on_Hf": 0.5}, "Dy": {"effective_coordination_number": 5.72, "oxygen_bond_angstrom": 2.309, "share_of_its_oxygens_on_Si": 0.41, "share_of_its_oxygens_on_Hf": 0.66}}, "Si_O_Si_bridges": 42, "oxygens_on_one_Si": 12, "O_O_bonds": 0}, "structure_from_the_learned_potentials": {"cell_angstrom": [10.5, 10.5, 29.0], "elements": "O O Si O O O O O O Si Si O Si Si Si O O O Si O O O Si O O O Si Si O O Si O O O Si O Si O O Si O O O O O Si O Si O Si Si O O Si Si Si O O O O O Si O O O O Si Si O O O O Hf O O Hf Hf O O Hf O O O Hf O O O O O O O O O Hf O O O Hf Hf O O Hf O Hf O O Hf O Hf O Hf O O O Hf O Hf Hf O O O O O Hf Hf O Hf Hf Hf Hf O O O O O O Hf O O O O Hf O O Dy O O Dy Ba Dy O O Ba Dy O O Dy O O O O Dy O", "tags": "0111101110000010111110111110000101101110001000100110001101101110110101012112212111112221121122221122211112222121211112222211211211111122112222221111111111111111111", "positions_angstrom": [[4.499, 5.243, 7.873], [1.983, 2.834, 9.602], [5.592, 5.499, 12.032], [6.759, 9.833, 13.837], [2.35, 8.671, 11.642], [5.368, 9.921, 7.703], [6.527, 6.824, 12.458], [8.48, 8.818, 11.778], [8.359, 6.466, 10.776], [0.792, 3.009, 8.524], [7.914, 2.068, 6.249], [8.447, 5.785, 8.382], [2.76, 0.124, 5.509], [0.438, 2.083, 5.739], [7.881, 6.964, 9.298], [2.792, 8.955, 5.095], [3.501, 7.005, 14.901], [8.514, 8.469, 9.15], [8.921, 5.994, 14.935], [6.303, 7.085, 8.93], [0.215, 9.424, 10.328], [0.823, 3.657, 5.354], [3.746, 8.642, 10.783], [5.938, 0.76, 9.691], [5.953, 1.211, 12.248], [7.271, 2.735, 10.426], [2.709, 2.242, 10.939], [3.788, 9.513, 7.896], [1.086, 4.467, 7.805], [6.609, 2.054, 5.244], [2.963, 7.455, 5.926], [4.004, 7.193, 10.06], [4.731, 3.863, 5.619], [9.388, 2.256, 11.961], [4.988, 6.155, 9.243], [4.02, 1.155, 5.09], [3.269, 5.769, 13.906], [2.184, 2.145, 16.206], [4.848, 9.279, 11.859], [8.201, 5.135, 6.926], [9.337, 1.757, 5.496], [6.716, 5.608, 6.356], [8.642, 0.48, 10.284], [8.079, 3.522, 6.953], [2.84, 0.066, 7.128], [6.01, 0.874, 8.119], [5.488, 5.17, 10.428], [5.057, 2.26, 5.777], [9.622, 5.495, 6.155], [8.841, 2.152, 10.473], [5.876, 1.942, 10.776], [3.342, 8.028, 7.403], [1.396, 0.926, 5.049], [5.08, 5.308, 6.344], [1.268, 9.914, 11.496], [8.072, 7.237, 12.173], [7.493, 1.018, 7.44], [2.136, 0.714, 11.077], [4.143, 5.973, 12.552], [1.676, 6.366, 5.943], [1.703, 5.656, 13.539], [5.452, 10.29, 13.009], [9.847, 2.809, 9.349], [4.261, 6.503, 5.546], [3.546, 9.608, 9.495], [8.956, 6.788, 13.461], [0.707, 5.04, 6.292], [9.1, 9.43, 10.321], [0.707, 1.94, 7.321], [2.437, 2.918, 12.358], [5.08, 1.998, 7.39], [4.34, 2.468, 10.686], [9.042, 4.682, 22.412], [9.215, 1.937, 19.682], [7.422, 2.009, 14.415], [3.79, 2.095, 23.518], [7.29, 2.096, 23.52], [3.64, 4.298, 14.599], [5.539, 6.044, 23.893], [3.608, 0.48, 16.123], [2.018, 10.128, 20.348], [6.617, 7.568, 18.475], [5.49, 10.348, 20.187], [0.326, 0.866, 16.171], [0.286, 8.819, 22.136], [9.043, 3.24, 23.942], [3.79, 8.818, 22.133], [2.087, 5.129, 20.095], [0.092, 4.617, 18.335], [3.794, 6.096, 21.934], [6.688, 2.526, 19.384], [9.046, 9.997, 20.319], [7.284, 8.817, 22.135], [9.035, 9.931, 22.419], [7.288, 6.098, 21.934], [9.036, 0.796, 23.892], [4.04, 2.705, 18.939], [0.275, 0.549, 19.796], [5.538, 9.934, 22.422], [7.295, 3.568, 22.126], [2.039, 3.237, 23.936], [8.86, 3.495, 18.523], [5.212, 9.509, 16.441], [8.714, 3.194, 15.368], [8.973, 7.267, 19.714], [0.291, 6.098, 21.933], [5.543, 4.684, 22.411], [5.539, 0.799, 23.899], [0.287, 7.341, 23.522], [7.252, 10.216, 18.121], [3.789, 7.342, 23.522], [4.013, 7.798, 19.11], [9.034, 8.486, 23.947], [5.565, 5.142, 20.305], [0.186, 6.1, 19.684], [0.634, 7.43, 18.379], [7.334, 6.131, 19.743], [0.289, 2.095, 23.516], [2.038, 6.042, 23.889], [3.793, 3.566, 22.124], [2.038, 0.796, 23.889], [0.286, 0.847, 21.933], [1.882, 10.118, 15.714], [7.459, 0.774, 19.834], [7.285, 7.342, 23.523], [0.008, 10.377, 17.938], [5.665, 3.373, 17.913], [2.038, 9.929, 22.417], [5.328, 9.154, 18.464], [3.875, 5.958, 19.645], [1.65, 2.005, 19.421], [8.927, 4.778, 20.264], [3.714, 0.073, 18.132], [10.018, 2.603, 16.992], [3.796, 0.847, 21.935], [2.038, 8.485, 23.945], [3.464, 1.033, 19.845], [10.056, 4.8, 14.939], [7.286, 0.848, 21.936], [0.291, 3.567, 22.122], [5.536, 8.489, 23.951], [2.042, 4.681, 22.411], [9.039, 6.044, 23.891], [5.541, 3.242, 23.937], [6.984, 0.394, 15.965], [7.624, 5.019, 15.149], [5.1, 2.074, 16.312], [8.93, 0.546, 13.252], [5.712, 6.723, 15.98], [1.393, 3.57, 14.06], [0.416, 10.052, 12.852], [7.557, 2.678, 16.981], [1.066, 7.994, 14.493], [9.287, 8.457, 17.901], [9.142, 10.367, 15.536], [10.245, 2.039, 14.503], [5.193, 2.768, 14.025], [6.071, 4.172, 12.758], [4.405, 0.484, 14.113], [9.052, 7.158, 16.042], [7.252, 4.866, 18.163], [2.08, 3.556, 18.003], [4.199, 4.994, 17.863]]}, "structure_after_r2SCAN": {"cell_angstrom": [10.5, 10.5, 29.0], "elements": "O O Si O O O O O O Si Si O Si Si Si O O O Si O O O Si O O O Si Si O O Si O O O Si O Si O O Si O O O O O Si O Si O Si Si O O Si Si Si O O O O O Si O O O O Si Si O O O O Hf O O Hf Hf O O Hf O O O Hf O O O O O O O O O Hf O O O Hf Hf O O Hf O Hf O O Hf O Hf O Hf O O O Hf O Hf Hf O O O O O Hf Hf O Hf Hf Hf Hf O O O O O O Hf O O O O Hf O O Dy O O Dy Ba Dy O O Ba Dy O O Dy O O O O Dy O", "tags": "0111101110000010111110111110000101101110001000100110001101101110110101012112212111112221121122221122211112222121211112222211211211111122112222221111111111111111111", "positions_angstrom": [[4.499, 5.243, 7.873], [1.94, 2.866, 9.66], [5.586, 5.48, 11.996], [6.657, 9.804, 13.753], [2.275, 8.669, 11.588], [5.368, 9.921, 7.703], [6.518, 6.798, 12.462], [8.417, 8.852, 11.706], [8.316, 6.501, 10.727], [0.792, 3.009, 8.524], [7.914, 2.068, 6.249], [8.447, 5.785, 8.382], [2.76, 0.124, 5.509], [0.438, 2.083, 5.739], [7.853, 6.993, 9.246], [2.792, 8.955, 5.095], [3.391, 7.054, 14.76], [8.483, 8.498, 9.086], [8.884, 6.028, 14.837], [6.276, 7.115, 8.875], [0.182, 9.452, 10.24], [0.823, 3.657, 5.354], [3.679, 8.612, 10.743], [5.952, 0.729, 9.683], [5.872, 1.176, 12.165], [7.243, 2.751, 10.354], [2.737, 2.227, 10.936], [3.788, 9.513, 7.896], [1.086, 4.467, 7.805], [6.609, 2.054, 5.244], [2.963, 7.455, 5.926], [3.955, 7.174, 10.017], [4.731, 3.863, 5.619], [9.35, 2.323, 11.903], [4.978, 6.171, 9.215], [4.02, 1.155, 5.09], [3.199, 5.772, 13.817], [1.958, 2.218, 16.012], [4.795, 9.21, 11.803], [8.201, 5.135, 6.926], [9.337, 1.757, 5.496], [6.716, 5.608, 6.356], [8.621, 0.514, 10.267], [8.079, 3.522, 6.953], [2.84, 0.066, 7.128], [6.01, 0.874, 8.119], [5.523, 5.202, 10.387], [5.057, 2.26, 5.777], [9.622, 5.495, 6.155], [8.819, 2.192, 10.418], [5.865, 1.948, 10.72], [3.342, 8.028, 7.403], [1.396, 0.926, 5.049], [5.08, 5.308, 6.344], [1.212, 9.931, 11.433], [8.037, 7.269, 12.118], [7.493, 1.018, 7.44], [2.115, 0.721, 11.046], [4.125, 5.944, 12.49], [1.676, 6.366, 5.943], [1.653, 5.591, 13.413], [5.361, 10.259, 12.919], [9.824, 2.828, 9.292], [4.261, 6.503, 5.546], [3.512, 9.61, 9.481], [8.977, 6.84, 13.368], [0.707, 5.04, 6.292], [9.065, 9.459, 10.258], [0.707, 1.94, 7.321], [2.65, 2.819, 12.44], [5.08, 1.998, 7.39], [4.336, 2.475, 10.569], [8.718, 4.676, 22.234], [8.938, 1.96, 19.51], [7.257, 2.024, 14.239], [3.466, 2.089, 23.339], [6.966, 2.09, 23.341], [3.609, 4.361, 14.58], [5.215, 6.038, 23.714], [3.43, 0.467, 15.959], [1.71, 10.123, 20.176], [6.514, 7.667, 18.225], [5.207, 10.366, 20.008], [0.111, 0.885, 16.032], [-0.038, 8.813, 21.958], [8.719, 3.234, 23.763], [3.466, 8.812, 21.955], [1.778, 5.103, 19.946], [-0.215, 4.625, 18.164], [3.47, 6.09, 21.755], [6.479, 2.588, 19.144], [8.741, 10.006, 20.127], [6.96, 8.811, 21.956], [8.711, 9.925, 22.241], [6.964, 6.092, 21.755], [8.712, 0.79, 23.713], [3.806, 2.639, 18.751], [-0.015, 0.574, 19.618], [5.214, 9.928, 22.244], [6.97, 3.562, 21.947], [1.715, 3.231, 23.757], [8.539, 3.504, 18.334], [5.016, 9.54, 16.256], [8.525, 3.234, 15.171], [8.698, 7.249, 19.6], [-0.034, 6.092, 21.754], [5.219, 4.678, 22.232], [5.215, 0.793, 23.72], [-0.037, 7.335, 23.344], [6.994, 10.313, 17.948], [3.464, 7.336, 23.344], [3.905, 7.779, 18.972], [8.71, 8.48, 23.768], [5.254, 5.149, 20.122], [-0.112, 6.082, 19.532], [0.394, 7.452, 18.31], [7.03, 6.159, 19.554], [-0.036, 2.089, 23.338], [1.714, 6.036, 23.71], [3.468, 3.56, 21.945], [1.714, 0.79, 23.711], [-0.038, 0.841, 21.754], [1.683, 10.157, 15.567], [7.179, 0.824, 19.671], [6.961, 7.336, 23.345], [-0.24, 10.368, 17.78], [5.361, 3.408, 17.711], [1.714, 9.923, 22.239], [5.131, 9.181, 18.268], [3.565, 5.96, 19.491], [1.39, 1.988, 19.217], [8.57, 4.772, 20.076], [3.456, 0.018, 17.948], [9.74, 2.584, 16.849], [3.472, 0.841, 21.756], [1.714, 8.479, 23.766], [3.183, 0.985, 19.651], [9.998, 4.823, 14.858], [6.962, 0.842, 21.757], [-0.034, 3.561, 21.943], [5.211, 8.483, 23.773], [1.718, 4.675, 22.232], [8.715, 6.038, 23.712], [5.217, 3.236, 23.758], [6.789, 0.466, 15.795], [7.554, 5.095, 14.961], [4.87, 2.064, 16.122], [8.8, 0.566, 13.129], [5.672, 6.798, 15.747], [1.304, 3.531, 14.016], [0.326, 10.088, 12.758], [7.289, 2.787, 16.742], [0.986, 8.001, 14.352], [9.018, 8.473, 17.818], [8.945, 10.422, 15.363], [10.089, 2.073, 14.368], [4.908, 2.751, 13.823], [6.025, 4.112, 12.668], [4.268, 0.432, 13.968], [8.959, 7.192, 15.941], [6.904, 4.934, 17.961], [1.806, 3.586, 17.853], [3.824, 4.96, 17.737]]}, "notes_on_the_results": {"known_limit": "Where our DFT code holds a lanthanide's 4f shell in the core, it uses pslibrary's PAW files with an added f projector. That projector was set by agreement with VASP, so a repeat in VASP isn't wholly independent. "}, "run_times": ["melt and quench of 2 cells with the learned potential PET-MAD, 64 runs (163 atoms): 2,041 to 4,757 s each on 4 vCPUs (AMD EPYC, Intel Xeon).", "r²SCAN relaxation in our DFT code, 128 runs (163 atoms): 119 to 1,450 s each on 16 vCPUs (AMD EPYC, Intel Xeon).", "HSE06 single point in our DFT code, 4 runs (163 atoms): 458 to 1,595 s each on 16 vCPUs (AMD EPYC, Intel Xeon)."]}